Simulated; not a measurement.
{"formula": "Na2AgPbCl8", "space_group": "P-1", "property": "refractive index and optical absorption", "method": {"name": "r²SCAN+rVV10 by independent particles, moved to HSE06's gap, without excitons, local fields, phonons or spin–orbit coupling", "program": "dft", "known_error": "We have no test on magnets, and in our tests on 54 other crystals with direct gaps over 1.2 eV, it missed the refractive index measured below the gap by 3% on average."}, "notes": ["The onsets share the error of HSE06's gap. We have no test on such magnets, and in our tests on 44 magnetic insulators of 3d metals HSE06 missed the measured gap by 0.7 eV on average.", "The remaining notes are on the crystal's structure and ground state.", "Without a U, the gap in r²SCAN+rVV10 of a compound with moments on an open d shell can be several times too narrow.", "r²SCAN+rVV10 can choose the wrong magnetic order, or give one to a crystal that really has none."], "caution": "Some of these results are doubtful; see the notes after them.", "structure": {"cell": {"a": 6.087, "b": 6.292, "c": 8.072, "alpha": 86.21, "beta": 85.16, "gamma": 85.44}, "sites": [["Na", "2i", 0.4915, 0.4804, 0.7594], ["Ag", "1a", 0, 0, 0], ["Pb", "1b", 0, 0, 0.5], ["Cl", "2i", 0.2118, 0.1399, 0.7377], ["Cl", "2i", 0.2435, 0.6549, 0.5079], ["Cl", "2i", 0.2568, 0.1525, 0.2719], ["Cl", "2i", 0.2466, 0.6795, 1.0036]], "relaxed_in": "r²SCAN+rVV10", "starting_structure": "a calculated one from the Alexandria database"}, "values": {"refractive_index_at_long_wavelengths": 2.05, "electronic_permittivity": 4.21, "refractive_index_at_589_nm": 2.05, "refractive_index_at_589_nm_by_polarisation": {"at 41° from c": 1.84, "at 29° from b": 1.95, "at 49° from c": 2.34}, "birefringence_at_long_wavelengths": 0.439, "birefringence_at_589_nm": 0.494, "abbe_number": null, "onset_of_direct_absorption_at_1_per_μm_eV": 1.69, "onset_above_band_gap_eV": 0.03, "onset_of_direct_absorption_at_10_per_μm_eV": 1.69, "direct_absorption_at_589_nm_per_μm": 1.0, "efficiency_of_an_ideal_solar_cell_0.5_μm_thick_by_direct_absorption_percent": 21.9}, "ground_state": {"method": "r²SCAN+rVV10", "program": "dft", "energy_above_hull_meV_per_atom": 59, "magnetic_order": "antiferromagnetic"}, "notes_on_the_results": {"notes": ["Every transition is moved up by 0.97 eV, which makes the least direct gap 1.69 eV, as in HSE06. The band gap in HSE06 is 1.65 eV, and without phonons nothing is absorbed between the two.", "The transition across r²SCAN+rVV10's least direct gap is weak: its Kane energy 2|p|²/m is 0.14 eV, as a mean over polarisations. No transition at that point up to 3.0 eV higher has a mean Kane energy of 1 eV. But absorption is strong just above that gap, so the transition across the least direct gap doesn't describe the edge.", "Some polarisation reaches 1 per μm at 1.69 eV, and at 2.46 eV all of them do, a spread of 0.77 eV. The first polarisation lies at 45° from b and the last at 46° from c, 88° apart. In between, the strongest absorption falls back to 0.02 per μm, at 1.86 eV.", "Up to 9 eV, the mean ε₂, smoothed by 0.1 eV, has peaks of 2.5 at 2.8 eV, 2.3 at 4.3 eV and 2.5 at 6.0 eV.", "Light of 589 nm lies above the direct gap, so the index there is the real part of a complex one, which we haven't tested and which can change fast with the wavelength. The mean index rises by 0.5864 from 656 to 486 nm, for an Abbe number of 1.8, which doesn't count, since the crystal absorbs at or near those wavelengths.", "Sunlight (AM1.5G) offers 24.0 mA/cm² above the band gap of 1.65 eV, of which a film 500 nm thick on a mirror, with no reflection at its front, absorbs 17.7. With only the radiative loss of a perfect absorber with that gap, a film's efficiency would be 21.9%. That is as uncertain as the absorption near the edge.", "The shift exceeds the gap that it corrects, so the strength of the absorption near the edge is uncertain. Where that absorption is strong, the index is uncertain too, even at long wavelengths. In a magnet one shift for all transitions is crude, and those within an ion's own shell, which colour many such crystals, are missing. If p, d or f levels of Pb form a band edge, spin–orbit coupling mixes them, which can brighten a weak or forbidden transition, though not one that parity forbids, and can shrink the spread between polarisations."]}, "run_times": {"this_property": ["HSE06 single point with band energies (24 atoms, 12 k-points, bands at 11 k-points, spin-polarised): 74 s on 32 vCPUs (Intel Xeon).", "r²SCAN+rVV10 single point with independent-particle optics (24 atoms, 72 k-points, 36-point k-mesh for the optics, 218 bands, k·p interpolation between the k-points, spin-polarised): 2.3 min on 16 vCPUs (Intel Xeon).", "r²SCAN+rVV10 single point with independent-particle optics (24 atoms, 72 k-points, 1 k-point for the optics, 36 empty bands, spin-polarised): 71 s on 16 vCPUs (Intel Xeon).", "Together these used 95 vCPU-minutes."]}}